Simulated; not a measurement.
{"formula": "(C8H12N2)(C2H2O4)", "space_group": "P-1", "property": "effective masses", "method": {"name": "r²SCAN+rVV10 without spin–orbit coupling or phonons, as the bare bands' conductivity masses, averaged over each edge's carriers at 300 K", "program": "The DFT code and BoltzTraP2 26.3.1"}, "notes": ["A carrier's mass is the harmonic mean over directions.", "The distance to the next band is the least at one k-point, among the states within 0.1 eV of the edge.", "Values are capped at 50 mₑ. A heavier mass is only rough, and the interpolation's noise can make it far too light.", "Coordinates of k are in the reciprocal axes of the conventional cell.", "The remaining notes are on the crystal's structure and ground state.", "In a crystal of molecules, the gap in r²SCAN+rVV10 was typically 35 to 45% narrower than by G₀W₀ in our tests."], "caution": "Some of these results are doubtful; see the notes after them.", "structure": {"cell": {"a": 3.67, "b": 8.268, "c": 8.523, "alpha": 81.48, "beta": 78.39, "gamma": 85.69}, "sites": [["C", "2i", 0.025, 0.4468, 0.0801], ["C", "2i", 0.1451, 0.955, 0.353], ["C", "2i", 0.1864, 0.8526, 0.4954], ["C", "2i", 0.3004, 0.9054, 0.191], ["C", "2i", 0.3843, 0.6892, 0.4917], ["H", "2i", 0.0547, 0.772, 0.8045], ["H", "2i", 0.1957, 0.5993, 0.4757], ["H", "2i", 0.2125, 0.7849, 0.1797], ["H", "2i", 0.2164, -0.0046, 0.0968], ["H", "2i", 0.3824, 0.3106, 0.6104], ["H", "2i", 0.3956, 0.1041, 0.8304], ["H", "2i", 0.4828, 0.6479, 0.604], ["O", "2i", 0.0781, 0.7029, 0.9133], ["O", "2i", 0.1461, 0.5, 0.1838], ["N", "2i", 0.0394, 0.8997, 0.6392]], "relaxed_in": "r²SCAN+rVV10", "starting_structure": "a measured one from the Crystallography Open Database"}, "values": {"electron_mass_mₑ": 4.8, "electron_masses_by_direction_mₑ": {"along b": 2.7, "at 3° from a": 3.9, "normal to the ab plane": "over 50"}, "electron_density_of_states_mass_mₑ": 5.3, "effective_density_of_conduction_states_at_300_K_per_cm3": 3.1e+20, "conduction_bottom_at": "zone-boundary point k = (0.5, 0.5, 0.5)", "distance_to_the_next_conduction_band_eV": 0.6, "hole_mass_mₑ": 4.7, "hole_masses_by_direction_mₑ": {"at 8° from [01−1]": 1.8, "at 23° from a": 16, "at 12° from [1−1−1]": 33}, "hole_density_of_states_mass_mₑ": 6.4, "effective_density_of_valence_states_at_300_K_per_cm3": 4.1e+20, "valence_top_at": "Γ", "distance_to_the_next_valence_band_eV": 0.18}, "ground_state": {"method": "r²SCAN+rVV10", "program": "dft", "energy_above_hull_meV_per_atom": 154, "magnetic_order": "none"}, "notes_on_the_results": {"notes": ["Electrons, whose edge lies at the zone-boundary point k = (0.5, 0.5, 0.5): 2.70 mₑ along b, 3.92 at 3° from a and 220 normal to the ab plane, with a harmonic mean of 4.76. Their density-of-states mass, with all bands and valleys, is 5.30 mₑ. At the edge's own wavevector, the next band lies 0.82 eV higher. Among the states within 0.1 eV of the edge, that vertical distance falls to about 0.60 eV.", "HSE06 puts the valence top at zone-boundary point k = (0.5, 0.5, 0.5), so the holes' masses may differ from these.", "The remaining notes are on the crystal's structure and ground state.", "Its volume ends 6% smaller than in the measured structure from which it began. The calculation leaves out thermal and zero-point expansion.", "Another structure of this formula, in space group P2_1/c, made of separate C₅H₇O₂N molecules, lies 20 meV per atom below the crystal."], "on_the_method": {"known_error": "We have no test on crystals of molecules or on bands as narrow as its electrons' and holes', whose masses depend strongly on the functional, and whose real carriers often hop as small polarons."}}, "run_times": {"this_property": ["r²SCAN+rVV10 single point with band energies, 5 runs (30 atoms, 40 k-points): from 9 s (bands at 122 k-points) to 14 s (bands at 320 k-points) on 16 vCPUs (AMD EPYC), summing to 61 s.", "BoltzTraP2, band interpolation and Boltzmann transport (30 atoms, 4 bands, 485 irreducible k-points): 7 s on 4 vCPUs (Intel Xeon).", "Together these used 17 vCPU-minutes."]}}